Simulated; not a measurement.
{"series": "exchange with a surface group, as the crystal changes (reaction: P(SiH₃)₃(g) + Cl* → P(SiH₃)₂* + SiH₃Cl(g); face: (110); cover of the other sites: Cl)", "what_changes": "the crystal", "about": "These values are gathered from the members' own records, and the series may have further members that aren't given here. A pair of members is compared in the methods that have both. The methods disagree on it if two put it in opposite orders, each by more than any stated margin, and it's otherwise too close to tell if one is within that margin. Signs are counted likewise. A percentage is null where the mean size is within the margin. Agreement between methods doesn't show that they're right.", "quantities": [{"quantity": "the barrier from the lowest earlier minimum on the surface to the saddle, in eV", "methods_and_checks": [{"for": ["Ge, at a surface Ge atom"], "about": "Plane-wave PAW DFT on slabs in the DFT code, with no zero-point terms. A learned potential proposed the structures, r²SCAN+rVV10 converged them, and any other method is a single point on those. This sort of step hasn't been checked against measurements. Where 17 of our saddles' energies from the gas were set against experiments, mostly for small molecules on silicon and metals, r²SCAN+rVV10 was off by 0.38 eV on average (70% of their mean size), and too low in 16. On the same structures the error was 0.30 eV (55%) in rev-vdW-DF2, 0.28 eV (51%) in RPBE. RPBE has no dispersion term, so can put a state that dispersion binds, as it does a large adsorbed molecule, far too high. The methods' agreement is therefore also counted without it. A value “on a cluster” is a hybrid's on the slab, corrected to the named method on a cluster that is cut from it, and so isn't independent of that hybrid's."}, {"for": ["Si, at a surface Si atom"], "about": "Plane-wave PAW DFT on slabs in the DFT code, with no zero-point terms. A learned potential proposed the structures, r²SCAN+rVV10 converged them, and any other method is a single point on those. This sort of step hasn't been checked against measurements. Where 17 of our saddles' energies from the gas were set against experiments, mostly for small molecules on silicon and metals, r²SCAN+rVV10 was off by 0.38 eV on average (70% of their mean size), and too low in 16. On the same structures the error was 0.30 eV (55%) in rev-vdW-DF2, 0.28 eV (51%) in RPBE. RPBE has no dispersion term, so can put a state that dispersion binds, as it does a large adsorbed molecule, far too high. The methods' agreement is therefore also counted without it."}], "members": [{"member": "Ge, at a surface Ge atom", "r²SCAN+rVV10": 2.35, "CCSD(T) on a cluster": 2.41, "HSE06-D3(BJ)": 2.25, "rev-vdW-DF2": 2.11, "RPBE": 3.47, "ωB97M-V": 2.39}, {"member": "Si, at a surface Si atom", "note": "Its own record lists a doubt. Its saddle is very loose, or another motion's.", "r²SCAN+rVV10": 3.54, "HSE06-D3(BJ)": 3.34, "rev-vdW-DF2": 3.25, "RPBE": 4.83, "ωB97M-V": 3.31}], "agreement": {"margin": 0.03, "all methods but CCSD(T) on a cluster and RPBE": {"on_each_member's_sign": {"agree": 2, "disagree": 0}, "on_each_pair's_order": {"agree": 1, "disagree": 0}}, "all methods": {"on_each_member's_sign": {"agree": 2, "disagree": 0}, "on_each_pair's_order": {"agree": 1, "disagree": 0}}, "HSE06-D3(BJ) against r²SCAN+rVV10": {"on_each_member's_sign": {"agree": 2, "disagree": 0}, "on_each_pair's_order": {"agree": 1, "disagree": 0}, "mean_difference": -0.15, "mean_absolute_difference_as_percent_of_the_mean_size": 5.1, "mean_absolute_difference_in_changes_between_members_as_percent_of_their_mean_size": 8.4}, "rev-vdW-DF2 against r²SCAN+rVV10": {"on_each_member's_sign": {"agree": 2, "disagree": 0}, "on_each_pair's_order": {"agree": 1, "disagree": 0}, "mean_difference": -0.265, "mean_absolute_difference_as_percent_of_the_mean_size": 9.0, "mean_absolute_difference_in_changes_between_members_as_percent_of_their_mean_size": 4.2}, "ωB97M-V against r²SCAN+rVV10": {"on_each_member's_sign": {"agree": 2, "disagree": 0}, "on_each_pair's_order": {"agree": 1, "disagree": 0}, "mean_difference": -0.095, "mean_absolute_difference_as_percent_of_the_mean_size": 4.6, "mean_absolute_difference_in_changes_between_members_as_percent_of_their_mean_size": 22.7}, "RPBE against r²SCAN+rVV10": {"on_each_member's_sign": {"agree": 2, "disagree": 0}, "on_each_pair's_order": {"agree": 1, "disagree": 0}, "mean_difference": 1.21, "mean_absolute_difference_as_percent_of_the_mean_size": 40.9, "mean_absolute_difference_in_changes_between_members_as_percent_of_their_mean_size": 14.3}}}, {"quantity": "the largest rise on the whole way from the reactants to the products, any desorption included, in eV", "methods_and_checks": [{"for": ["Ge, at a surface Ge atom"], "about": "Plane-wave PAW DFT on slabs in the DFT code, with no zero-point terms. A learned potential proposed the structures, r²SCAN+rVV10 converged them, and any other method is a single point on those. This sort of step hasn't been checked against measurements. Where 17 of our saddles' energies from the gas were set against experiments, mostly for small molecules on silicon and metals, r²SCAN+rVV10 was off by 0.38 eV on average (70% of their mean size), and too low in 16. On the same structures the error was 0.30 eV (55%) in rev-vdW-DF2, 0.28 eV (51%) in RPBE. RPBE has no dispersion term, so can put a state that dispersion binds, as it does a large adsorbed molecule, far too high. The methods' agreement is therefore also counted without it. A value “on a cluster” is a hybrid's on the slab, corrected to the named method on a cluster that is cut from it, and so isn't independent of that hybrid's."}, {"for": ["Si, at a surface Si atom"], "about": "Plane-wave PAW DFT on slabs in the DFT code, with no zero-point terms. A learned potential proposed the structures, r²SCAN+rVV10 converged them, and any other method is a single point on those. This sort of step hasn't been checked against measurements. Where 17 of our saddles' energies from the gas were set against experiments, mostly for small molecules on silicon and metals, r²SCAN+rVV10 was off by 0.38 eV on average (70% of their mean size), and too low in 16. On the same structures the error was 0.30 eV (55%) in rev-vdW-DF2, 0.28 eV (51%) in RPBE. RPBE has no dispersion term, so can put a state that dispersion binds, as it does a large adsorbed molecule, far too high. The methods' agreement is therefore also counted without it."}], "members": [{"member": "Ge, at a surface Ge atom", "r²SCAN+rVV10": 2.35, "CCSD(T) on a cluster": 2.41, "HSE06-D3(BJ)": 2.25, "rev-vdW-DF2": 2.11, "RPBE": 3.65, "ωB97M-V": 2.39}, {"member": "Si, at a surface Si atom", "note": "Its own record lists a doubt. Its saddle is very loose, or another motion's.", "r²SCAN+rVV10": 3.54, "HSE06-D3(BJ)": 3.34, "rev-vdW-DF2": 3.25, "RPBE": 5.04, "ωB97M-V": 3.31}], "agreement": {"margin": 0.03, "all methods but CCSD(T) on a cluster and RPBE": {"on_each_member's_sign": {"agree": 2, "disagree": 0}, "on_each_pair's_order": {"agree": 1, "disagree": 0}}, "all methods": {"on_each_member's_sign": {"agree": 2, "disagree": 0}, "on_each_pair's_order": {"agree": 1, "disagree": 0}}, "HSE06-D3(BJ) against r²SCAN+rVV10": {"on_each_member's_sign": {"agree": 2, "disagree": 0}, "on_each_pair's_order": {"agree": 1, "disagree": 0}, "mean_difference": -0.15, "mean_absolute_difference_as_percent_of_the_mean_size": 5.1, "mean_absolute_difference_in_changes_between_members_as_percent_of_their_mean_size": 8.4}, "rev-vdW-DF2 against r²SCAN+rVV10": {"on_each_member's_sign": {"agree": 2, "disagree": 0}, "on_each_pair's_order": {"agree": 1, "disagree": 0}, "mean_difference": -0.265, "mean_absolute_difference_as_percent_of_the_mean_size": 9.0, "mean_absolute_difference_in_changes_between_members_as_percent_of_their_mean_size": 4.2}, "ωB97M-V against r²SCAN+rVV10": {"on_each_member's_sign": {"agree": 2, "disagree": 0}, "on_each_pair's_order": {"agree": 1, "disagree": 0}, "mean_difference": -0.095, "mean_absolute_difference_as_percent_of_the_mean_size": 4.6, "mean_absolute_difference_in_changes_between_members_as_percent_of_their_mean_size": 22.7}, "RPBE against r²SCAN+rVV10": {"on_each_member's_sign": {"agree": 2, "disagree": 0}, "on_each_pair's_order": {"agree": 1, "disagree": 0}, "mean_difference": 1.4, "mean_absolute_difference_as_percent_of_the_mean_size": 47.5, "mean_absolute_difference_in_changes_between_members_as_percent_of_their_mean_size": 16.8}}}, {"quantity": "the saddle's energy from the gas, in eV", "methods_and_checks": [{"for": ["Ge, at a surface Ge atom"], "about": "Plane-wave PAW DFT on slabs in the DFT code, with no zero-point terms. A learned potential proposed the structures, r²SCAN+rVV10 converged them, and any other method is a single point on those. This sort of step hasn't been checked against measurements. Where 17 of our saddles' energies from the gas were set against experiments, mostly for small molecules on silicon and metals, r²SCAN+rVV10 was off by 0.38 eV on average (70% of their mean size), and too low in 16. On the same structures the error was 0.30 eV (55%) in rev-vdW-DF2, 0.28 eV (51%) in RPBE. RPBE has no dispersion term, so can put a state that dispersion binds, as it does a large adsorbed molecule, far too high. The methods' agreement is therefore also counted without it. A value “on a cluster” is a hybrid's on the slab, corrected to the named method on a cluster that is cut from it, and so isn't independent of that hybrid's."}, {"for": ["Si, at a surface Si atom"], "about": "Plane-wave PAW DFT on slabs in the DFT code, with no zero-point terms. A learned potential proposed the structures, r²SCAN+rVV10 converged them, and any other method is a single point on those. This sort of step hasn't been checked against measurements. Where 17 of our saddles' energies from the gas were set against experiments, mostly for small molecules on silicon and metals, r²SCAN+rVV10 was off by 0.38 eV on average (70% of their mean size), and too low in 16. On the same structures the error was 0.30 eV (55%) in rev-vdW-DF2, 0.28 eV (51%) in RPBE. RPBE has no dispersion term, so can put a state that dispersion binds, as it does a large adsorbed molecule, far too high. The methods' agreement is therefore also counted without it."}], "members": [{"member": "Ge, at a surface Ge atom", "r²SCAN+rVV10": 1.96, "CCSD(T) on a cluster": 1.96, "HSE06-D3(BJ)": 1.78, "rev-vdW-DF2": 1.64, "RPBE": 3.65, "ωB97M-V": 1.94}, {"member": "Si, at a surface Si atom", "note": "Its own record lists a doubt. Its saddle is very loose, or another motion's.", "r²SCAN+rVV10": 3.17, "HSE06-D3(BJ)": 2.85, "rev-vdW-DF2": 2.85, "RPBE": 5.04, "ωB97M-V": 2.85}], "agreement": {"margin": 0.03, "all methods but CCSD(T) on a cluster and RPBE": {"on_each_member's_sign": {"agree": 2, "disagree": 0}, "on_each_pair's_order": {"agree": 1, "disagree": 0}}, "all methods": {"on_each_member's_sign": {"agree": 2, "disagree": 0}, "on_each_pair's_order": {"agree": 1, "disagree": 0}}, "HSE06-D3(BJ) against r²SCAN+rVV10": {"on_each_member's_sign": {"agree": 2, "disagree": 0}, "on_each_pair's_order": {"agree": 1, "disagree": 0}, "mean_difference": -0.25, "mean_absolute_difference_as_percent_of_the_mean_size": 9.7, "mean_absolute_difference_in_changes_between_members_as_percent_of_their_mean_size": 11.6}, "rev-vdW-DF2 against r²SCAN+rVV10": {"on_each_member's_sign": {"agree": 2, "disagree": 0}, "on_each_pair's_order": {"agree": 1, "disagree": 0}, "mean_difference": -0.32, "mean_absolute_difference_as_percent_of_the_mean_size": 12.5, "mean_absolute_difference_in_changes_between_members_as_percent_of_their_mean_size": 0.0}, "ωB97M-V against r²SCAN+rVV10": {"on_each_member's_sign": {"agree": 2, "disagree": 0}, "on_each_pair's_order": {"agree": 1, "disagree": 0}, "mean_difference": -0.17, "mean_absolute_difference_as_percent_of_the_mean_size": 6.6, "mean_absolute_difference_in_changes_between_members_as_percent_of_their_mean_size": 24.8}, "RPBE against r²SCAN+rVV10": {"on_each_member's_sign": {"agree": 2, "disagree": 0}, "on_each_pair's_order": {"agree": 1, "disagree": 0}, "mean_difference": 1.78, "mean_absolute_difference_as_percent_of_the_mean_size": 69.4, "mean_absolute_difference_in_changes_between_members_as_percent_of_their_mean_size": 14.9}}}, {"quantity": "the adsorption energy, in eV", "methods_and_checks": [{"for": ["Ge, at a surface Ge atom"], "about": "Plane-wave PAW DFT on slabs in the DFT code, with no zero-point terms. A learned potential proposed the structures, r²SCAN+rVV10 converged them, and any other method is a single point on those. This sort of step hasn't been checked against measurements. Where 17 of our saddles' energies from the gas were set against experiments, mostly for small molecules on silicon and metals, r²SCAN+rVV10 was off by 0.38 eV on average (70% of their mean size), and too low in 16. On the same structures the error was 0.30 eV (55%) in rev-vdW-DF2, 0.28 eV (51%) in RPBE. RPBE has no dispersion term, so can put a state that dispersion binds, as it does a large adsorbed molecule, far too high. The methods' agreement is therefore also counted without it. A value “on a cluster” is a hybrid's on the slab, corrected to the named method on a cluster that is cut from it, and so isn't independent of that hybrid's."}, {"for": ["Si, at a surface Si atom"], "about": "Plane-wave PAW DFT on slabs in the DFT code, with no zero-point terms. A learned potential proposed the structures, r²SCAN+rVV10 converged them, and any other method is a single point on those. This sort of step hasn't been checked against measurements. Where 17 of our saddles' energies from the gas were set against experiments, mostly for small molecules on silicon and metals, r²SCAN+rVV10 was off by 0.38 eV on average (70% of their mean size), and too low in 16. On the same structures the error was 0.30 eV (55%) in rev-vdW-DF2, 0.28 eV (51%) in RPBE. RPBE has no dispersion term, so can put a state that dispersion binds, as it does a large adsorbed molecule, far too high. The methods' agreement is therefore also counted without it."}], "members": [{"member": "Ge, at a surface Ge atom", "r²SCAN+rVV10": -0.4, "CCSD(T) on a cluster": -0.46, "HSE06-D3(BJ)": -0.46, "rev-vdW-DF2": -0.47, "RPBE": 0.18, "ωB97M-V": -0.45}, {"member": "Si, at a surface Si atom", "note": "Its own record lists a doubt.", "r²SCAN+rVV10": -0.37, "HSE06-D3(BJ)": -0.5, "rev-vdW-DF2": -0.4, "RPBE": 0.21, "ωB97M-V": -0.47}], "agreement": {"margin": 0.03, "all methods but CCSD(T) on a cluster and RPBE": {"on_each_member's_sign": {"agree": 2, "disagree": 0}, "on_each_pair's_order": {"agree": 0, "disagree": 1}}, "all methods": {"on_each_member's_sign": {"agree": 0, "disagree": 2}, "on_each_pair's_order": {"agree": 0, "disagree": 1}}, "HSE06-D3(BJ) against r²SCAN+rVV10": {"on_each_member's_sign": {"agree": 2, "disagree": 0}, "on_each_pair's_order": {"agree": 0, "disagree": 0, "too_close_to_tell": 1}, "mean_difference": -0.095, "mean_absolute_difference_as_percent_of_the_mean_size": 24.7, "mean_absolute_difference_in_changes_between_members_as_percent_of_their_mean_size": 233.3}, "rev-vdW-DF2 against r²SCAN+rVV10": {"on_each_member's_sign": {"agree": 2, "disagree": 0}, "on_each_pair's_order": {"agree": 0, "disagree": 0, "too_close_to_tell": 1}, "mean_difference": -0.05, "mean_absolute_difference_as_percent_of_the_mean_size": 13.0, "mean_absolute_difference_in_changes_between_members_as_percent_of_their_mean_size": 133.3}, "ωB97M-V against r²SCAN+rVV10": {"on_each_member's_sign": {"agree": 2, "disagree": 0}, "on_each_pair's_order": {"agree": 0, "disagree": 0, "too_close_to_tell": 1}, "mean_difference": -0.075, "mean_absolute_difference_as_percent_of_the_mean_size": 19.5, "mean_absolute_difference_in_changes_between_members_as_percent_of_their_mean_size": 166.7}, "RPBE against r²SCAN+rVV10": {"on_each_member's_sign": {"agree": 0, "disagree": 2}, "on_each_pair's_order": {"agree": 0, "disagree": 0, "too_close_to_tell": 1}, "mean_difference": 0.58, "mean_absolute_difference_as_percent_of_the_mean_size": 150.6, "mean_absolute_difference_in_changes_between_members_as_percent_of_their_mean_size": 0.0}}}, {"quantity": "the reaction energy, in eV", "methods_and_checks": [{"for": ["Ge, at a surface Ge atom"], "about": "Plane-wave PAW DFT on slabs in the DFT code, with no zero-point terms. A learned potential proposed the structures, r²SCAN+rVV10 converged them, and any other method is a single point on those. This sort of step hasn't been checked against measurements. Where 17 of our saddles' energies from the gas were set against experiments, mostly for small molecules on silicon and metals, r²SCAN+rVV10 was off by 0.38 eV on average (70% of their mean size), and too low in 16. On the same structures the error was 0.30 eV (55%) in rev-vdW-DF2, 0.28 eV (51%) in RPBE. RPBE has no dispersion term, so can put a state that dispersion binds, as it does a large adsorbed molecule, far too high. The methods' agreement is therefore also counted without it. A value “on a cluster” is a hybrid's on the slab, corrected to the named method on a cluster that is cut from it, and so isn't independent of that hybrid's."}, {"for": ["Si, at a surface Si atom"], "about": "Plane-wave PAW DFT on slabs in the DFT code, with no zero-point terms. A learned potential proposed the structures, r²SCAN+rVV10 converged them, and any other method is a single point on those. This sort of step hasn't been checked against measurements. Where 17 of our saddles' energies from the gas were set against experiments, mostly for small molecules on silicon and metals, r²SCAN+rVV10 was off by 0.38 eV on average (70% of their mean size), and too low in 16. On the same structures the error was 0.30 eV (55%) in rev-vdW-DF2, 0.28 eV (51%) in RPBE. RPBE has no dispersion term, so can put a state that dispersion binds, as it does a large adsorbed molecule, far too high. The methods' agreement is therefore also counted without it."}], "members": [{"member": "Ge, at a surface Ge atom", "r²SCAN+rVV10": -0.21, "HSE06-D3(BJ)": -0.24, "rev-vdW-DF2": -0.44, "RPBE": 0.38, "ωB97M-V": -0.28}, {"member": "Si, at a surface Si atom", "note": "Its own record lists a doubt.", "r²SCAN+rVV10": 0.42, "HSE06-D3(BJ)": 0.33, "rev-vdW-DF2": 0.29, "RPBE": 1.09, "ωB97M-V": 0.27}], "agreement": {"margin": 0.03, "all methods but RPBE": {"on_each_member's_sign": {"agree": 2, "disagree": 0}, "on_each_pair's_order": {"agree": 1, "disagree": 0}}, "all methods": {"on_each_member's_sign": {"agree": 1, "disagree": 1}, "on_each_pair's_order": {"agree": 1, "disagree": 0}}, "HSE06-D3(BJ) against r²SCAN+rVV10": {"on_each_member's_sign": {"agree": 2, "disagree": 0}, "on_each_pair's_order": {"agree": 1, "disagree": 0}, "mean_difference": -0.06, "mean_absolute_difference_as_percent_of_the_mean_size": 19.0, "mean_absolute_difference_in_changes_between_members_as_percent_of_their_mean_size": 9.5}, "rev-vdW-DF2 against r²SCAN+rVV10": {"on_each_member's_sign": {"agree": 2, "disagree": 0}, "on_each_pair's_order": {"agree": 1, "disagree": 0}, "mean_difference": -0.18, "mean_absolute_difference_as_percent_of_the_mean_size": 57.1, "mean_absolute_difference_in_changes_between_members_as_percent_of_their_mean_size": 15.9}, "ωB97M-V against r²SCAN+rVV10": {"on_each_member's_sign": {"agree": 2, "disagree": 0}, "on_each_pair's_order": {"agree": 1, "disagree": 0}, "mean_difference": -0.11, "mean_absolute_difference_as_percent_of_the_mean_size": 34.9, "mean_absolute_difference_in_changes_between_members_as_percent_of_their_mean_size": 12.7}, "RPBE against r²SCAN+rVV10": {"on_each_member's_sign": {"agree": 1, "disagree": 1}, "on_each_pair's_order": {"agree": 1, "disagree": 0}, "mean_difference": 0.63, "mean_absolute_difference_as_percent_of_the_mean_size": 200.0, "mean_absolute_difference_in_changes_between_members_as_percent_of_their_mean_size": 12.7}}}]}